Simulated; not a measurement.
{"formula": "Sr4BiAs2", "space_group": "I-42d", "property": "Bader charges", "method": {"name": "r²SCAN+rVV10, with Bader's analysis of the density", "program": "our DFT code", "known_error": "In our tests on over 100 crystals, our DFT code's and VASP's mean charges of an element differed by 0.01 e in the median, and by about 0.3 e at most, in perchlorates, where our DFT code's match a calculation with all the electrons."}, "notes": ["A Bader charge is not an oxidation state: in a salt it's usually smaller, and in an alloy it also counts how the atoms share the space.", "Our own script averages the atoms' charges, and gives any maximum of the density on a bond between two like atoms of a non-metal or metalloid to those atoms.", "Electrons between the atoms, as in an electride, count as an atom's unless the density has a maximum there.", "The values leave out spin–orbit coupling."], "caution": "The crystal's structure or ground state is in some doubt; see the notes after the results.", "values": {"mean_charges_e": {"Sr": 1.37, "Bi": -1.7, "As": -1.89}, "mean_basin_volumes_Å3": {"Sr": 21.0, "Bi": 52.0, "As": 44.5}}, "structure": {"cell": {"a": 9.688, "c": 9.58}, "sites": [["Sr", "16e", 0.0731, 0.1732, 0.3134], ["Bi", "4a", 0, 0, 0], ["As", "8d", 0.3734, 0.25, 0.125]], "relaxed_in": "r²SCAN+rVV10", "starting_structure": "a calculated one from the Alexandria database"}, "ground_state": {"method": "r²SCAN+rVV10", "program": "our DFT code", "energy_above_hull_meV_per_atom": 62, "magnetic_order": "none"}, "notes_on_the_results": {"notes": ["The remaining notes are on the crystal's structure and ground state.", "Spin–orbit coupling takes the ground state's density of states at the Fermi level from 0.81 to 0.60 per eV per atom. So large a change may come from a sharp peak, and is then unreliable."]}, "run_times": {"this_property": ["Our DFT code, r²SCAN+rVV10 single point with Bader charges (14 atoms, 192 k-points): 27 s on 16 vCPUs (AMD EPYC)."]}}